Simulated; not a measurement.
{"formula": "Cs2NiFe(CN)6", "space_group": "Fm-3m", "property": "dielectric response", "method": {"name": "r²SCAN finite displacements for the vibrations and the Born charges, by forces and Berry phases, and HSE06 perturbation theory for the electronic permittivity, at 0 K, in its magnetic order", "program": "dft", "known_error": "In our tests of this method on magnetic insulators in which HSE06 gave a value, most of them with a U, the electronic permittivity was typically 5% from the measured one (12 crystals, whose mean errors reached 10%), and the static one typically 7% (15, many measured at room temperature, whose mean errors reached 21%)."}, "notes": ["Perturbation theory here doesn't take r²SCAN with spin, so the electronic permittivity is HSE06's, on the same structure.", "The indices and the reflectance, at normal incidence, hold well below the gap and above the vibrations, and the polarisability is by Clausius and Mossotti's relation.", "Tensors have x along a and y in the plane of a and b, and a Born tensor is that of the atom at its site's listed position, with a row for each direction of the field.", "The listed frequencies are harmonic, at Γ and transverse, with each degenerate set given once. Stability away from Γ wasn't calculated.", "The remaining notes are on the crystal's structure and ground state.", "r²SCAN can choose the wrong magnetic order, or give one to a crystal that really has none."], "caution": "The crystal's structure or ground state is in some doubt; see the notes after the results.", "values": {"static_permittivity": 6.79, "electronic_permittivity": 2.99, "ionic_permittivity": 3.81, "refractive_index": 1.73, "principal_refractive_indices": [1.728, 1.728, 1.728], "birefringence": 0.0, "reflectance_below_the_gap": 0.071, "electronic_polarisability_Å3_per_formula_unit": 25.3, "static_permittivity_tensor": [[6.79, 0, 0], [0, 6.79, 0], [0, 0, 6.79]], "electronic_permittivity_tensor": [[2.99, 0, 0], [0, 2.99, 0], [0, 0, 2.99]], "born_charges_e": [{"site": "Cs", "mean": 1.32}, {"site": "Ni", "mean": 2.03}, {"site": "Fe", "mean": -2.61}, {"site": "C", "mean": 0.8, "tensor": [[1.92, 0, 0], [0, 0.24, 0], [0, 0, 0.24]]}, {"site": "N", "mean": -1.15, "tensor": [[-2.12, 0, 0], [0, -0.66, 0], [0, 0, -0.66]]}], "infrared_active_frequencies_cm-1": [55, 222, 276, 470, 617, 2131], "permittivity_that_each_adds": [3.2, 0.28, 0.2, 0.01, 0.07, 0.05], "other_optical_frequencies_cm-1": [45, 63, 203, 265, 361, 463, 501, 504, 537, 2141, 2198], "highest_polar_longitudinal_frequency_cm-1": 2149}, "structure": {"cell": {"a": 10.213}, "sites": [["Cs", "8c", 0.25, 0.25, 0.25], ["Ni", "4a", 0, 0, 0], ["Fe", "4b", 0.5, 0.5, 0.5], ["C", "24e", 0.3157, 0, 0], ["N", "24e", 0.2013, 0, 0]], "relaxed_in": "r²SCAN", "starting_structure": "a calculated one from the Materials Project"}, "ground_state": {"method": "r²SCAN", "program": "dft", "energy_above_hull_meV_per_atom": 12, "magnetic_order": "ferromagnetic", "kind_of_order_is_decided_in_this_method": false}, "notes_on_the_results": {"notes": ["Of the 3.81 that the ions add to the mean permittivity, 3.20 comes from the vibration at 55 cm⁻¹ (kinetic energy 50% Cs, 15% N, 12% C, 11% Ni and 10% Fe). The polar vibrations' mean frequency, weighted by what each adds and taken over inverse squares, is 59 cm⁻¹.", "The lowest optical vibration's kinetic energy is 100% Cs, and the highest one's 55% C and 45% N.", "The structure's symmetry forbids piezoelectricity.", "For comparison, the crystal was relaxed again and calculated wholly in PBEsol, with a U of 3.5 eV on Fe and 6.2 eV on Ni. Its volume there is 0.7% larger. Its gap on the k-mesh is then 3.94 eV. That gives a mean electronic permittivity of 3.14 and a static one of 10.2, with the lowest vibration at 36 cm⁻¹. That relaxation, and any run in PBEsol with phonons or Berry phases, count in this record's times, but not in its values.", "The remaining notes are on the crystal's structure and ground state.", "The magnetic order is undecided, since the lowest states are too close to rank with confidence. The spins lie 7.2 Å or more apart and hardly couple, so they would be paramagnetic at all but the lowest temperatures.", "The gap depends on the order: in r²SCAN and on the same k-points, another state, with opposed spins and no net moment, has a gap that is 0.09 eV wider.", "Without a U, the gap in r²SCAN of a compound with moments on an open d shell can be several times too narrow."]}, "run_times": {"this_property": ["r²SCAN finite-difference Γ-point phonons with their ground state (16 atoms, 4×4×4 k-mesh, spin-polarised): 71 s on 16 vCPUs (AMD EPYC).", "r²SCAN single point with Berry-phase polarisation, 8 runs (16 atoms, 4×4×4 k-mesh, spin-polarised): 13 to 25 s each on 4 vCPUs (AMD EPYC), summing to 2.8 min.", "r²SCAN single point with Berry-phase polarisation, 2 runs (16 atoms, 4×4×4 k-mesh, spin-polarised): 11 to 12 s each on 16 vCPUs (AMD EPYC).", "HSE06 single point (16 atoms, 2×2×2 k-mesh, spin-polarised): 12 s on 16 vCPUs (AMD EPYC).", "HSE06 DFPT permittivity and Born charges with their ground state (16 atoms, 2×2×2 k-mesh, further k-points of its own for the field's response, spin-polarised): 68 s on 16 vCPUs (AMD EPYC).", "PBEsol+U single point, 2 runs (16 atoms, spin-polarised): 9 s (5×5×5 k-mesh) and 10 s (4×4×4 k-mesh) on 4 vCPUs (AMD EPYC).", "PBEsol+U relaxation (16 atoms, 4×4×4 k-mesh, spin-polarised, 5 steps): 17 s on 4 vCPUs (AMD EPYC).", "PBEsol+U single point with band energies, 2 runs (16 atoms, 5×5×5 k-mesh, spin-polarised): 12 s (bands at 3 k-points) and 17 s (bands at 22 k-points) on 4 vCPUs (AMD EPYC).", "PBEsol+U DFPT Γ-point phonons, permittivity and Born charges with their ground state (16 atoms, 4×4×4 k-mesh, further k-points of its own for the field's response, spin-polarised): 59 s on 16 vCPUs (AMD EPYC).", "Together these used 78 vCPU-minutes."]}}